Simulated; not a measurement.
{"material": "amorphous In₂O₃", "defect": "Eu in place of In", "method": "These results are calculated by density functional theory, in the hybrid HSE06 unless a key names another functional. The film is modelled by 6 periodic cells, with no surface, which were chosen from 8 for a low energy and a wide gap. First the learned potential PET-MAD-S 1.6 quenched them from the melt at about 60 K/ps, with springs to keep hot anions from pairing. r²SCAN then aged each by keeping whichever of over 100 local disturbances lowered it, and r²SCAN+rVV10 relaxed it to zero stress. Plain r²SCAN then relaxed its atoms once more. Each site is a random In atom of a cell. The film only relaxes about the defect, and isn't melted or annealed with it, so an impurity that was there during growth may be bonded otherwise. Our plane-wave PAW DFT code relaxed each charge at fixed volume and spin, first in r²SCAN (500 eV) from distorted starts and from the neighbouring charges' structures, and then in HSE06 (450 eV) from the best of those, at the k-point (¼, ¼, ¼), with Γ too for the band edges. Spin–orbit coupling and zero-point motion are left out. Charged cells have Kumagai and Oba's correction, and vertical levels that of Gake et al., both in our own code, with the film's dielectric constants from perturbation theory in r²SCAN, at Γ in one to three of its cells.", "known_error": "In our tests, mostly on vacancies, H and main-group guests in oxides and nitrides, a site's thermodynamic level in HSE06 moved by 0.05 eV in VASP at the same structures (root mean square), by 0.2 in a cell four times as large, and by 0.2 with 60% more starts, which moved a mean of six sites by 0.1. Most hardly moved, and a few by 1 eV or more. Those starts moved HSE06's vertical levels by 0.4 eV, and formation energies in both HSE06 and r²SCAN by 0.2, apart from two sites in Si₃N₄. Where we compared them, HSE06's gaps of such cells lay from about 1.5 eV under measured ones (SiO₂ and AlN) to about 1 over (Nb₂O₅), so whether a level near an edge is in a real film's gap isn't settled.", "check_against_measurements": "In HSE06, eleven vertical levels in amorphous oxides were 0.9 eV from measured absorption, photoemission and detrapping energies (root mean square), which misses our bar of 0.6, though an absorption also has the attraction that these leave out. The error in a change was 1.2 eV, against 2.1 for predicting none. HSE06's thermodynamic levels in two silicate glasses failed against redox potentials in melts: under 80% of pairs were in order, and changes were worse than predicting none. A melt compensates each charge and these cells don't, and the errors follow the defect's charge, by about 1 eV for each unit.", "warnings": ["Where a relaxed state has an unpaired hole on the film's anions, its spin was only tried parallel to the 4f shell's."], "definitions": "A level is the Fermi level at which two relaxed charges are equal in energy, whatever barrier lies between them. A vertical level keeps the atoms of its first charge, and has no attraction between electron and hole. Each method's edges are its own highest filled and lowest empty levels of the same cell with nothing added. They can be tail states, and they and the film's own traps can lie on the miscoordinated atoms that a fast quench leaves. U is the level at which a charge gains an electron less that at which it loses one. It is given only at sites where every carrier is on or beside the defect, and the spin on the Eu changes in both steps with no bond between anions made or broken, so its mean needn't be the difference of the mean levels. A carrier counts as spread if under about half of it lies in a sphere of 15 atoms' volume. So small a cell can't hold a shallow, hydrogen-like state. A state with no unpaired electron is spin-restricted. Each method has its own state of each charge, which is the lowest that it found, except that one with a spread carrier has to be 0.7 eV lower to count, and one with a carrier trapped elsewhere 0.5 eV. Charges that weren't tried can be lower, as the film itself can trap further carriers. A bond is any contact within 0.45 Å of the covalent radii's sum that no third atom bridges at over 80°. Formation energies have the Fermi level at the method's own valence edge, and exchange atoms with distorted bcc Eu and tetragonal In. They leave out what the glass itself gained, where undoing the defect shows a gain. If the Eu held all the change, its formal valence would be the charge plus 3. An atom's spin or share is that in its Voronoi cell.", "charges_tried": ["+1", "0", "−1"], "site": "4 of 6", "place_angstrom": [5.52, 6.6, 10.56], "bonds_of_the_In_that_was_there_in_r2scan": "O at 2.11, O at 2.12, O at 2.14, O at 2.19, O at 2.29, O at 2.40 Å", "the_host_cells_atoms_by_number_of_bonds_in_r2scan": {"In": {"5": 16, "6": 25, "7": 1}, "O": {"3": 15, "4": 48}}, "structure_before_relaxing_made_from_the_r2scan_host": {"lattice_angstrom": [[11.065, -0.025, -0.082], [-0.024, 11.405, -0.085], [-0.082, -0.088, 11.053]], "positions_angstrom": {"In1": [8.84, 1.53, 5.08], "In2": [5.05, 3.74, 8.71], "In3": [10.46, 8.5, 9.75], "In4": [7.04, 4.01, 0.15], "In5": [0.55, 2.25, 2.66], "In6": [8.77, 4.31, 2.78], "In7": [9.03, 1.55, -0.04], "In8": [5.13, 9.48, 7.34], "In9": [0.95, 8.67, 1.76], "In10": [2.78, 7.56, 5.02], "In11": [10.3, 5.1, -0.12], "In12": [3.5, 0.3, 2.47], "In13": [4.04, 6.33, 2.35], "In14": [6.45, 11.08, 4.79], "In15": [0.79, 10.84, 4.86], "In16": [10.57, 0.5, 8.07], "In17": [8.68, 9.42, 6.64], "In18": [0.68, 5.56, 2.95], "In19": [6.05, 3.69, 5.42], "In20": [9.14, 5.66, 5.47], "In21": [1.12, 0.3, 11.08], "In22": [3.44, 1.23, 5.98], "In23": [7.94, 6.73, 8.48], "In24": [7.13, 9.77, 10.16], "In25": [9.36, 10.49, 2.14], "In26": [3.61, 3.4, 1.03], "In27": [8.83, 3.24, 8.22], "In28": [1.51, 9.59, 7.67], "In29": [0.26, 3.2, 5.63], "In30": [6.09, 9.17, 1.9], "In31": [4.16, 6.69, 7.74], "In32": [2.34, 1.89, 8.66], "In33": [6.37, 7.32, 4.93], "In34": [6.74, 1.19, 2.37], "In35": [3.03, 4.42, 5.59], "In36": [4.85, 0.81, 10.42], "In37": [8.91, 7.4, 1.44], "In38": [6.61, 1.07, 7.85], "In39": [2.28, 6.29, -0.33], "In40": [0.46, 5.95, 7.73], "In41": [3.27, 9.35, 10.58], "O42": [2.46, 5.11, 1.43], "O43": [6.79, 9.26, 5.71], "O44": [5.92, 10.83, 8.83], "O45": [1.77, 0.32, 7.19], "O46": [2.2, 1.81, 1.49], "O47": [1.46, 8.16, 10.7], "O48": [3.85, 5.66, 9.51], "O49": [8.24, 0.14, 3.56], "O50": [5.25, 4.88, 1.05], "O51": [11.07, 9.81, 3.15], "O52": [3.38, 8.84, 8.47], "O53": [11.06, 6.64, 1.18], "O54": [1.44, 3.82, 3.94], "O55": [8.21, 5.45, 1.16], "O56": [10.47, 10.43, 6.42], "O57": [7.01, 3.02, 7.22], "O58": [8.24, 7.32, 6.39], "O59": [6.63, 5.13, 9.47], "O60": [3.58, 2.87, 10.08], "O61": [9.71, 6.15, 3.46], "O62": [7.8, 11.31, 0.62], "O63": [2.48, 11.9, 4.15], "O64": [3.86, 5.81, 4.33], "O65": [0.76, 5.15, 9.63], "O66": [1.99, 7.34, 3.07], "O67": [10.56, 0.79, 1.21], "O68": [7.02, 8.07, 0.27], "O69": [0.31, 10.41, 9.38], "O70": [11.19, 5.28, 5.73], "O71": [10.65, 3.9, 1.74], "O72": [10.04, 2.18, 6.87], "O73": [2.97, 0.06, 9.98], "O74": [0.15, 7.96, 7.95], "O75": [4.93, 11.21, 6.18], "O76": [8.68, 1.02, 8.98], "O77": [7.92, 2.69, 1.58], "O78": [5.33, 7.76, 3.17], "O79": [5.12, 10.16, 11.28], "O80": [4.01, 7.57, 0.57], "O81": [4.88, 1.68, 1.44], "O82": [0.49, 1.75, 9.63], "O83": [9.27, 5.19, 7.66], "O84": [5.41, 10.93, 2.96], "O85": [4.22, 2.85, 4.88], "O86": [8.98, 3.46, 10.27], "O87": [7.91, 0.17, 6.43], "O88": [4.85, 4.81, 6.9], "O89": [4.44, 1.85, 7.85], "O90": [9.27, 6.75, 10.09], "O91": [8.03, 8.84, 2.69], "O92": [10.06, 9.13, 0.68], "O93": [2.37, 6.24, 6.73], "O94": [9.25, 3.55, 4.64], "O95": [10.9, 1.33, 4.36], "O96": [4.63, 7.86, 6.05], "O97": [5.95, 7.7, 8.6], "O98": [6.3, 2.27, 9.95], "O99": [6.77, 1.96, 4.41], "O100": [7.1, 5.35, 4.65], "O101": [8.53, 9.07, 8.74], "O102": [2.01, 3.03, 6.82], "O103": [2.29, 10.34, 1.26], "O104": [1.96, 9.29, 5.66], "Eu105": [5.52, 6.6, 10.56]}}, "gap_in_hse06_ev": 2.11, "gap_in_r2scan_ev": 1.12, "levels": [{"charges": "+1/0", "above_valence_edge_in_hse06_ev": 0.12, "below_conduction_edge_in_hse06_ev": 1.99, "above_valence_edge_in_r2scan_ev": -0.03, "notes_on_hse06": ["Here the spin changes on the atoms beside the Eu, and hardly on the Eu itself."]}, {"charges": "0/−1", "above_valence_edge_in_hse06_ev": null, "below_conduction_edge_in_hse06_ev": null, "notes_on_hse06": ["Here there is no value, as a carrier is spread over the cell at charge −1."]}], "vertical_levels": [{"from_charge": "+1", "to_charge": "0", "above_valence_edge_in_hse06_ev": 1.87, "below_conduction_edge_in_hse06_ev": 0.24}], "states_in_hse06": [{"charge": "+1", "unpaired_electrons": 7, "carriers": "on or beside the defect", "lowest_of_the_charges_tried_at_fermi_levels": "below 0.12 eV", "formation_energy_in_r2scan_ev": -2.93, "correction_included_in_hse06_ev": 0.2, "bonds_of_the_added_Eu": "O at 2.23, O at 2.24, O at 2.29, O at 2.35, O at 2.40, O at 2.54, O at 2.80 Å", "atoms_with_most_spin": [{"atom": "Eu105", "spin": 5.99}, {"atom": "O80", "spin": 0.53, "from_the_added_atom_angstrom": 2.3, "bonds": "In at 2.25, Eu at 2.29, In at 2.29, In at 2.44 Å"}, {"atom": "O48", "spin": 0.44, "from_the_added_atom_angstrom": 2.3, "bonds": "In at 2.09, In at 2.10, Eu at 2.35 Å"}], "other_minima": [{"uncorrected_energy_over_this_in_hse06_ev": -0.46, "unpaired_electrons": 7, "carriers": "some trapped elsewhere in the film"}, {"uncorrected_energy_over_this_in_hse06_ev": -0.36, "unpaired_electrons": 7, "carriers": "some trapped elsewhere in the film"}], "unpaired_electrons_tried_in_either_method": [7], "starts": {"HSE06": 3, "r²SCAN": 16}, "largest_force_ev_per_angstrom": 0.03, "relaxed_positions_of_atoms_that_moved_over_0.15_angstrom": {"In4": [6.94, 3.83, 0.14], "In7": [9.13, 1.57, 0.09], "In17": [8.75, 9.48, 6.48], "In23": [8.07, 6.92, 8.27], "In24": [7.68, 10.1, 10.05], "In27": [8.63, 3.42, 8.17], "In30": [6.21, 9.31, 1.86], "In36": [4.95, 0.59, 10.54], "In38": [6.37, 0.97, 7.8], "In39": [2.1, 6.21, -0.27], "O44": [5.99, 10.72, 8.95], "O48": [3.82, 6.08, 9.73], "O55": [8.07, 5.51, 1.06], "O57": [6.9, 2.92, 7.22], "O58": [8.39, 7.42, 6.19], "O59": [6.61, 4.87, 9.43], "O60": [3.4, 3.25, 9.94], "O62": [7.77, 11.37, 0.81], "O68": [7.18, 8.49, 0.14], "O72": [9.9, 2.22, 7.0], "O76": [8.77, 0.45, 9.37], "O78": [5.45, 7.69, 2.94], "O79": [4.79, 10.21, 11.58], "O97": [6.05, 7.55, 8.48], "O98": [6.22, 2.1, 9.93], "O101": [8.68, 9.02, 8.56], "Eu105": [5.9, 6.6, 10.67]}}, {"charge": "0", "unpaired_electrons": 6, "carriers": "on or beside the defect", "lowest_of_the_charges_tried_at_fermi_levels": "above 0.12 eV", "formation_energy_in_r2scan_ev": -2.96, "bonds_of_the_added_Eu": "O at 2.23, O at 2.27, O at 2.28, O at 2.37, O at 2.38, O at 2.48, O at 2.98 Å", "atoms_with_most_spin": [{"atom": "Eu105", "spin": 6.01}], "unpaired_electrons_tried_in_either_method": [6], "starts": {"HSE06": 2, "r²SCAN": 9}, "largest_force_ev_per_angstrom": 0.02, "relaxed_positions_of_atoms_that_moved_over_0.15_angstrom": {"In7": [9.09, 1.6, 0.12], "In12": [3.56, 0.19, 2.38], "In23": [8.04, 6.9, 8.33], "In24": [7.66, 10.13, 10.07], "In27": [8.63, 3.43, 8.23], "In30": [6.17, 9.32, 1.86], "In37": [8.87, 7.49, 1.27], "In38": [6.37, 1.02, 7.84], "O44": [5.95, 10.76, 8.99], "O49": [8.28, 0.13, 3.71], "O55": [8.06, 5.53, 1.11], "O58": [8.37, 7.39, 6.23], "O59": [6.66, 4.92, 9.41], "O62": [7.76, 11.39, 0.84], "O63": [2.57, 11.78, 4.11], "O68": [7.09, 8.49, 0.11], "O72": [9.91, 2.22, 7.05], "O75": [4.98, 11.22, 6.33], "O76": [8.77, 0.46, 9.41], "O78": [5.45, 7.74, 3.01], "O79": [4.75, 10.33, 11.65], "O97": [6.04, 7.57, 8.46], "O101": [8.65, 9.01, 8.59], "O103": [2.13, 10.33, 1.25], "Eu105": [5.73, 6.61, 10.62]}}, {"charge": "−1", "unpaired_electrons": 7, "carriers": "some spread over the cell", "bonds_of_the_added_Eu": "O at 2.26, O at 2.28, O at 2.35, O at 2.39, O at 2.41, O at 2.55, O at 2.96 Å", "atoms_with_most_spin": [{"atom": "Eu105", "spin": 6.26}], "unpaired_electrons_tried_in_either_method": [7], "starts": {"HSE06": 2, "r²SCAN": 10}, "largest_force_ev_per_angstrom": 0.022, "relaxed_positions_of_atoms_that_moved_over_0.15_angstrom": {"In7": [9.09, 1.61, 0.14], "In12": [3.55, 0.18, 2.38], "In23": [8.04, 6.9, 8.32], "In24": [7.66, 10.14, 10.07], "In27": [8.58, 3.47, 8.24], "In30": [6.18, 9.32, 1.87], "In37": [8.87, 7.49, 1.28], "In38": [6.37, 1.03, 7.85], "O44": [5.95, 10.76, 8.99], "O49": [8.28, 0.14, 3.72], "O55": [8.05, 5.54, 1.12], "O58": [8.37, 7.4, 6.22], "O59": [6.69, 4.88, 9.38], "O62": [7.76, 11.39, 0.86], "O68": [7.14, 8.52, 0.13], "O72": [9.9, 2.24, 7.06], "O75": [4.98, 11.23, 6.33], "O76": [8.78, 0.46, 9.42], "O78": [5.45, 7.73, 3.0], "O79": [4.75, 10.32, 11.65], "O87": [7.88, 0.19, 6.58], "O97": [6.04, 7.58, 8.43], "O101": [8.66, 9.02, 8.59], "O103": [2.13, 10.33, 1.25], "Eu105": [5.75, 6.65, 10.62]}}]}